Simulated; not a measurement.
{"formula": "C12H11NO3S2", "space_group": "P2_1", "property": "band gap under pressure", "method": {"name": "r²SCAN+rVV10, from cells of slightly less and more volume with the shape and atoms relaxed, at 0 K", "program": "dft", "known_error": "In our tests of r²SCAN on nine mostly stiff crystals without moments, the gap's dE/d ln V was on average 1.0 eV from the measured one and its dE/dP 7 meV per GPa, though a soft crystal's error per GPa can be many times that."}, "notes": ["Its molecules, chains or layers are only weakly bound to one another, so the modulus, and any slope per GPa, is rough.", "The remaining notes are on the crystal's structure and ground state.", "In a crystal of molecules, the gap in r²SCAN+rVV10 was typically 35 to 45% narrower than by G₀W₀ in our tests."], "caution": "Some of these results are doubtful; see the notes after them.", "values": {"gap_slope_with_pressure_meV_per_GPa": -40.4, "gap_slope_with_log_volume_eV": 0.41, "least_direct_gap_slope_with_log_volume_eV": 0.42, "hydrostatic_bulk_modulus_GPa": 10.0}, "structure": {"cell": {"a": 7.045, "b": 12.102, "c": 7.546, "beta": 99.63}, "sites": [["C", "2a", 0.0043, 0, 0.2319], ["C", "2a", 0.0601, 0.247, 0.2337], ["C", "2a", 0.0835, 0.0229, 0.7329], ["C", "2a", 0.1005, 0.584, 0.8628], ["C", "2a", 0.0914, 0.4034, 0.7371], ["C", "2a", 0.1267, 0.5093, 0.3203], ["C", "2a", 0.2565, 0.5775, 0.416], ["C", "2a", 0.2947, 0.5744, 0.9291], ["C", "2a", 0.2881, 0.3904, 0.801], ["C", "2a", 0.3875, 0.4769, 0.8973], ["C", "2a", 0.3889, 0.2848, 0.7716], ["C", "2a", 0.4098, 0.4013, 0.3309], ["H", "2a", 0.0123, 0.337, 0.6614], ["H", "2a", 0.1237, 0.0293, 0.8789], ["H", "2a", 0.1282, 0.0974, 0.6708], ["H", "2a", 0.1567, 0.0105, 0.2816], ["H", "2a", 0.1603, 0.9517, 0.6896], ["H", "2a", 0.2291, 0.6561, 0.4742], ["H", "2a", 0.3705, 0.6422, 1.0029], ["H", "2a", 0.3566, 0.2221, 0.8669], ["H", "2a", 0.3422, 0.253, 0.6361], ["H", "2a", 0.4551, 0.796, 0.2073], ["H", "2a", 0.46, 0.9677, 0.0512], ["O", "2a", -0.0098, 0.1824, 0.0962], ["O", "2a", 0.0701, 0.2318, 0.3912], ["O", "2a", 0.1179, 0.3411, 0.1544], ["N", "2a", 0.2164, 0.4134, 0.277], ["S", "2a", 0.4588, 0.7934, 0.7102], ["S", "2a", 0.4849, 0.5209, 0.4491]], "relaxed_in": "r²SCAN+rVV10", "starting_structure": "a measured one from the Crystallography Open Database"}, "ground_state": {"method": "r²SCAN+rVV10", "program": "dft", "energy_above_hull_meV_per_atom": 282, "band_gap_eV": 3.26, "magnetic_order": "none"}, "notes_on_the_results": {"notes": ["With 2% less and more volume (steps of 0.02 in ln V), and the shape and atoms relaxed, the pressure changes by +0.22 and −0.18 GPa, which is a bulk modulus of 10.0 GPa. Each 1% of volume changes a by 0.43%, b by 0.10% and c by 0.45%, and the angles too.", "The r²SCAN+rVV10 gap changes by −8 meV when squeezed and by +8 meV when stretched, so dE/d ln V is 0.41 eV and dE/dP is −40.4 meV per GPa.", "The gap stays direct, so the least direct gap has nearly the same slope.", "A slope of under 1 eV in the volume is within the method's error, so even its sign is unsure.", "The remaining notes are on the crystal's structure and ground state.", "Its volume ends 7% smaller than in the measured structure from which it began. The calculation leaves out thermal and zero-point expansion."]}, "run_times": {"this_property": ["r²SCAN+rVV10 relaxation in a fixed cell, 9 runs (58 atoms, 60 k-points): from 31 s (1 step) to 3.4 min (10 steps) on 16 vCPUs, summing to 14 min.", "r²SCAN+rVV10 single point with band energies, 3 runs (58 atoms, 20 k-points): from 21 s (bands at 19 k-points) to 41 s (bands at 42 k-points) on 16 vCPUs (Intel Xeon), summing to 1.7 min.", "Together these used 4.3 vCPU-hours."]}}